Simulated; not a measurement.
{"formula": "Rb3GaCr2Cl9", "space_group": "P-3m1", "property": "relaxed structure and formation energy", "method": {"name": "r²SCAN+U+rVV10 (U = 1 eV on Cr)", "program": "dft", "known_error": "On oxides and halides with a U in our tests, it missed measured formation enthalpies by 0.03 eV per atom and volumes by 2% on average. Its competing phases and elements may have used any of our builds. Put on one zero, their energies agreed within 0.13 meV per atom in nine of ten, but about one magnetic run in fifty ended in another state."}, "notes": ["A learned potential took the relaxation's first steps, and DFT finished it. No distortion of lower symmetry was looked for, except any that an order of spins or orbitals brings, so the crystal may be unstable against one.", "The hull is built from a list of measured and predicted phases of these elements, in the same method. Most of those were relaxed by a learned potential and then loosely by DFT, which in a few left the potential's cell as it was.", "The energies of the metals with a U, and of O₂, F₂ and Cl₂, each have a shift that is fitted to measured formation enthalpies.", "The states at the Fermi level are averaged over about 0.1 eV.", "A label such as Rb1 counts that element's sites, in the structure's order.", "The formation energy is relative to bcc Rb, α-Ga, Cr's fitted energy and Cl₂'s fitted energy.", "Our list of phases has no other structure of this formula, so none was compared.", "r²SCAN+U+rVV10 can choose the wrong magnetic order, or give one to a crystal that really has none."], "caution": "Some of these results are doubtful; see the notes after them.", "structure": {"cell": {"a": 7.056, "c": 8.644}, "sites": [["Rb", "1a", 0, 0, 0], ["Rb", "2d", "1/3", "2/3", 0.3345], ["Ga", "1b", 0, 0, 0.5], ["Cr", "2d", "1/3", "2/3", 0.8371], ["Cl", "3e", 0.5, 0, 0], ["Cl", "6i", 0.1704, 0.8296, 0.6718]], "relaxed_in": "r²SCAN+U+rVV10 (U = 1 eV on Cr)", "before_relaxation": {"source": "a calculated one from the Alexandria database", "space_group": "P-3m1", "cell": {"a": 7.218, "c": 8.959}, "sites": [["Rb", "1a", 0, 0, 0], ["Rb", "2d", "1/3", "2/3", 0.3372], ["Ga", "1b", 0, 0, 0.5], ["Cr", "2d", "1/3", "2/3", 0.8419], ["Cl", "3e", 0.5, 0, 0], ["Cl", "6i", 0.177, 0.823, 0.6884]]}}, "values": {"formation_energy_eV_per_atom": -1.68, "energy_above_hull_meV_per_atom": 55, "band_gap_eV": 0.0, "states_at_fermi_level_per_eV_per_atom": 0.1, "unenhanced_sommerfeld_coefficient_mJ_per_K2_per_mol_of_atoms": 0.24, "density_g_per_cm3": 3.34, "volume_Å3_per_atom": 24.85, "magnetic_order": "antiferromagnetic", "kind_of_order_is_decided_in_this_method": true, "net_moment_μB_per_formula_unit": 0.0, "dimensions_of_bonding": 3, "is_polar": false, "nearest_neighbours_Å": {"Cr–Cl": 2.45, "Ga–Cl": 2.56, "Rb–Cl": 3.52}, "neighbours": {"Rb1": "12 Cl (6 at 3.52 and 6 at 3.53 Å) [RbCl₁₂ cuboctahedron]", "Rb2": "12 Cl (9 at 3.53 and 3 at 3.54 Å) [RbCl₁₂ cuboctahedron]", "Ga": "6 Cl at 2.56 Å [GaCl₆ octahedron]", "Cr": "6 Cl (3 at 2.45 and 3 at 2.48 Å) [CrCl₆ octahedron]", "Cl1": "2 Cr at 2.48 Å (180° apart) and 4 Rb (2 at 3.53 and 2 at 3.54 Å)", "Cl2": "1 Cr at 2.45 Å, 1 Ga at 2.56 Å (Cr–Cl–Ga 180°) and 4 Rb (1 at 3.52 and 3 at 3.53 Å)"}, "lowest_mixture_of_other_formulas": [{"formula": "RbCrCl3", "space_group": "C2/c", "share_of_atoms": 0.667, "formation_energy_eV_per_atom": -1.752, "structure_is_from": "the Materials Project"}, {"formula": "RbGaCl3", "space_group": "P-1", "share_of_atoms": 0.333, "formation_energy_eV_per_atom": -1.702, "structure_is_by_analogy": true}], "energy_above_that_mixture_meV_per_atom": 55}, "notes_on_the_results": {"notes": ["Through its 6 Cl, Ga shares corners with 6 Cr. Through its 6 Cl, Cr shares corners with 3 Ga and 3 Cr (Cr–Cl–Cr 180°). That count leaves out Rb.", "Against the structure on which the magnetic orders were first compared, the lowest one's relaxation strains the crystal by up to 1.5% and shifts atoms by up to 0.12 Å.", "Occupations of the d shells' natural orbitals, out of 1 for each spin, with U = 1 eV on Cr: Cr, majority 0.99 × 3, 0.63 × 2 and minority 0.13 × 2, 0.05 × 3.", "The electrons with a U may settle in several states, and this is the lowest that a search found in this cell.", "The crystal comes out as a metal with its U, which suits insulators: a U favours moments, and an order of charges or orbitals that would open a gap can be missed."]}, "run_times": {"relaxation_and_ground_state": ["The learned potential PET-OMat, first guess at the structure, which DFT may not use (15 atoms): 7 s on 4 vCPUs (Intel Xeon).", "r²SCAN+U+rVV10 single point, 6 runs (15 atoms, 36 k-points, spin-polarised): 15 to 59 s each on 4 vCPUs (Intel Xeon), summing to 4.4 min.", "r²SCAN+U+rVV10 single point, 23 runs (spin-polarised): from 8 s (15 atoms, 36 k-points) to 62 s (30 atoms, 24 k-points, light settings) on 16 vCPUs (Intel Xeon), summing to 7.4 min.", "r²SCAN+U+rVV10 search for the lowest filling of the orbitals, 3 runs (spin-polarised, light settings): from 25 s to 6.1 min (both of those: 15 atoms, 9 k-points) on 4 vCPUs (Intel Xeon), summing to 7.6 min.", "r²SCAN+U+rVV10 relaxation, 7 runs (spin-polarised): from 33 s (15 atoms, 135 k-points, 7 steps) to 4.0 min (30 atoms, 60 k-points, 7 steps) on 16 vCPUs (Intel Xeon), summing to 11 min.", "r²SCAN+U+rVV10 single point with band energies (30 atoms, 120 k-points, bands at 102 k-points, spin-polarised): 2.2 min on 16 vCPUs (Intel Xeon).", "Together these used 6.2 vCPU-hours."]}}